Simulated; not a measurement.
{"formula": "Ca2Ru2O7", "space_group": "Fd-3m", "property": "electronic permittivity and Born charges", "method": {"name": "HSE06 perturbation theory, with the ions held, on the structure from r²SCAN, in its magnetic order and averaged over that order's domains", "program": "dft", "known_error": "In our tests of HSE06 on 15 magnetic insulators, beside four in which it gave no value or didn't finish, the electronic permittivity was typically 6% from the measured one, and no crystal's mean error was much over 10%, except in two compounds of Eu, whose values were 20 and 51% too high, but no tested crystal had a moment on a 4d or 5d metal."}, "notes": ["The structure's stability wasn't tested in HSE06.", "The remaining notes are on the crystal's structure and ground state.", "A real form can lie above another if it is made at high pressure or temperature. DFT can also misrank two forms, as r²SCAN puts rutile above anatase, and hcp Co above bcc.", "r²SCAN can choose the wrong magnetic order, or give one to a crystal that really has none."], "caution": "Some of these results are doubtful; see the notes after them.", "structure": {"origin_choice": 2, "cell": {"a": 10.196}, "sites": [["Ca", "16c", 0, 0, 0], ["Ru", "16d", 0.5, 0.5, 0.5], ["O", "8a", 0.125, 0.125, 0.125], ["O", "48f", 0.4311, 0.125, 0.125]], "relaxed_in": "r²SCAN", "starting_structure": "a calculated one from the Materials Project"}, "values": {"electronic_permittivity": null, "refractive_index": null, "principal_refractive_indices": null, "birefringence": null, "reflectance_below_the_gap": null, "electronic_polarisability_Å3_per_formula_unit": null, "electronic_permittivity_tensor": null, "born_charges_e": null}, "ground_state": {"method": "r²SCAN", "program": "dft", "energy_above_hull_meV_per_atom": 9, "magnetic_order": "antiferromagnetic"}, "notes_on_the_results": {"notes": ["The numbers that follow are only as calculated, and are too unsure to count as results. The response to a field didn't converge with the k-points of our usual mesh, and a run on a finer one gave no result.", "Electronic permittivity ε∞, with the ions held: 8.79. Well below the gap and above the vibrations, the mean gives a refractive index of 2.965.", "Born charges in e, as means over directions: Ca +2.43, Ru +9.36 (principal values +8.27, +8.27 and +11.53), O1 −2.48, O2 −3.52 (principal values −7.49, −1.86 and −1.19).", "Where the gap without exact exchange is narrow or closed, as it is here, HSE06's electronic permittivity can be far off.", "The remaining notes are on the crystal's structure and ground state.", "The crystal lies 9 meV per atom above another structure of this formula, one built by analogy with a form of Ca₂Os₂O₇, in space group Ima2.", "In its magnetic order, a distortion shifts atoms by up to 0.05 Å, which is averaged out in the structure that is given.", "Without a U, the gap in r²SCAN of a compound with moments on an open d shell can be several times too narrow.", "The ground state leaves out spin–orbit coupling, which is strong on Ru, and can change or remove the moments, and with them the order and any gap."]}, "run_times": {"this_property": ["HSE06 single point (44 atoms, 3×3×3 k-mesh, spin-polarised): 21 min on 16 vCPUs (AMD EPYC).", "HSE06 DFPT permittivity and Born charges with their ground state (44 atoms, 3×3×3 k-mesh, spin-polarised): 9.1 h on 32 vCPUs (AMD EPYC).", "PBEsol+U single point, 6 runs (44 atoms, 36 k-points, spin-polarised): 89 s to 5.9 min each on 4 vCPUs, summing to 22 min.", "PBEsol+U single point, 2 runs (44 atoms, spin-polarised): 64 s (72 k-points) and 1.9 min (245 k-points) on 16 vCPUs (AMD EPYC).", "PBEsol+U search for the lowest filling of the orbitals (44 atoms, 4 k-points, spin-polarised, light settings): 25 s on 4 vCPUs (Intel Xeon).", "PBEsol+U single point with band energies, 2 runs (44 atoms, 245 k-points, spin-polarised): 2.1 min (bands at 3 k-points) and 3.8 min (bands at 66 k-points) on 16 vCPUs (AMD EPYC).", "HSE06 DFPT permittivity and Born charges with their ground state, out of memory (44 atoms, 64 k-points, spin-polarised): 6.8 h on 32 vCPUs (AMD EPYC).", "Together these used 519 vCPU-hours."]}}